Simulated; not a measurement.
{"property": "capture of carriers at a defect's level", "host": "wurtzite AlN", "formula": "AlN", "space_group": "P6_3mc", "defect": "Sc on a site of Al next to Y on a site of Al", "symbol": "Sc_Al–Y_Al", "level": "(+1/0)", "series": ["Capture at the levels of Sc_Al–Y_Al in wurtzite AlN", "Capture at the (+1/0) level of Sc_Al in wurtzite AlN, alone and with a neighbouring defect", "Capture at the (+1/0) level of Y_Al in wurtzite AlN, alone and with a neighbouring defect"], "method": "Every value is calculated by DFT, and not measured, in our plane-wave PAW DFT code. Each is under its method's name: the screened hybrid HSE06; DD-r²SCAN, which is r²SCAN with a share of 1/ε∞ = 0.236 of unscreened exact exchange; the middle-range hybrid HISS; or plain r²SCAN, whose gap is too narrow. The cell has 160 sites, on r²SCAN's lattice, with one mean-value k-point and smooth cutoffs centred on 480 eV (HSE06 and HISS) and 510 eV (DD-r²SCAN and r²SCAN). Each charge's start came from a search of many sites, shapes and spins in r²SCAN and HSE06, on an earlier build. HSE06 relaxed those starts. To find two states that a downhill path joins, one charge's structure is then given the other charge and relaxed. Each method relaxed both states at those spins, and followed each along the line through the minima, with closed shells kept unpolarised. Lower electronic states were searched for at both minima's structures, and not at the other points. The points take a looser SCF tolerance than the default, which moved a test's energy by under 0.2 meV. Where the carrier leaves its orbital on the defect, the difference of the two curves is extended as a straight line. Levels have Kumagai and Oba's correction (Phys. Rev. B 89, 195205), and count from that method's own band edges. The ions beyond the cell are added, as a second vibration that a point charge displaces, to the relaxation energies, Huang–Rhys factors, light, barriers and cross-sections. Cross-sections follow Alkauskas, Yan and Van de Walle (Phys. Rev. B 90, 075202), on each method's anharmonic curves. All take HSE06's electron–phonon coupling with the bands within 26 meV of the edge, uncorrected for the cell's charge, and a point charge's Sommerfeld factor at HSE06's harmonic mean mass. That analysis is by our own code. There is no spin–orbit coupling, dispersion term, vibrational entropy or narrowing of the gap by vibrations.", "lab_check": {"result": "This kind missed most of the marks that were set before it was compared with measurements. Only its levels passed. The figures are HSE06's, mostly for Si, Ge and GaN, and no gate oxide or silicon nitride was checked.", "levels": "Passed in HSE06 and DD-r²SCAN, and missed in the other two. 55 of 57 were found, and missed by 0.13 eV on average (10% of the gap), and by up to 0.67. DD-r²SCAN's missed by 0.13, HISS's by 0.18 and r²SCAN's by 0.28. Differences within a host missed by 0.14 eV, which is 90% of their mean size, though those over 0.2 eV had the right sign in 93% of pairs. The only three in oxides (Ga₂O₃ and ZnO) were all about 0.4 eV too shallow (34 to 71% of their depth). HSE06's gaps of GaN and AlN are 8% too narrow, and the other hybrids' 5 to 16% too wide. Oxides' gaps may be further off.", "relaxation_energies": "Missed. 20 were too large by 0.17 eV on average (53% of the measured mean), as an offset and not a factor, and the other hybrids' were larger still. In GaN about 0.07 eV of that comes from how the measured ones are defined. Changes within a host were good to 28%, and those over 0.1 eV had the right sign in 96% of pairs. Ten phonon energies were 37% too low, largely as they leave out the ions beyond the cell.", "light": "Missed. All 16 energies were too low, by 0.45 eV on average (17%; DD-r²SCAN's missed by 12% and HISS's by 11%) and by up to 1.3 in ZnO, though changes over 0.2 eV within a host all had the right sign. Ten widths in GaN were within 11% on average, but their order was unreliable.", "cross_sections": "Missed badly. 30 of 44 got a value. The 16 that release under three times their relaxation energy were off by a median factor of 10, and by up to 10⁵. The other 14 were off by a median factor of about 6,000, and by up to 10¹⁰ or more, nearly all too low, as were all 7 at attractive centres.", "barriers": "Missed. The cross-sections' own had a value for only 11, which missed by 0.02 eV on average, or as much as their size. Of the 16 classical barriers on the curves, 8 were under 0.1 eV, and the rest were 0.12 to 2.3 eV. So a high barrier or a small cross-section here doesn't show that the real capture is slow."}, "known_error": "A random sample, of 69 levels of 25 defects, was repeated in HSE06 in a cell about twice as large, at one k-point. In gaps over 2 eV the levels moved by 0.3% of the gap on average, the relaxation energies by 1.5% of their mean and the barriers by 5% of theirs. In narrower gaps those were 1.3%, 7% and 27%, the last mostly in a few cases. Cross-sections typically moved under twofold, but at worst by over 10⁵ (in Ge). By the later, fuller set of those repeats, about one in nine distances between the minima, and one in seven Huang–Rhys factors, moved by 10% or more. Searching 26 crossings in all coordinates changed their barriers by about 20% of their mean, and lowered 5 by over 0.1 eV. In a small cell, VASP's HSE06 repeated 172 sums of the two relaxation energies to 0.3% of their mean in the wider gaps, and to 0.5% in the narrower. In one more it ended in another electronic state, and was 55% higher. A barrier that rests on an extended curve is rough. Searching 61 defects again, with three times the random moves, found a lower state at 7 of their 183 stable charges (4%).", "definitions": "Q is the mass-weighted distance along the straight line from the higher charge's minimum (x = 0) to the lower's (x = 1). A charge's relaxation energy is its energy at the other's structure above its own minimum. Its phonon energy is from the cell's curvature along Q about that minimum, and its Huang–Rhys factor counts the phonons in its relaxation. A barrier on the curves is the least classical energy at which the two states meet, with the carrier at its band's edge. Tunnelling or a crossing off the line can make a real activation energy far lower, and a repulsive centre's field adds to it. Marcus's is (released − λ)²/4λ, for the mean relaxation energy λ, where the two are within twofold. A capture is inverted if it releases more than the final charge's relaxation energy. Light's energies are vertical ones, between the level and that band's edge. They're given where they lie in the gap and both charges keep the carrier on the defect, and don't show that it glows. A width is at half height, for a Gaussian. It takes one vibration along the line for all those in the cell, and so is narrower than they would give wherever soft and stiff ones both take part. A cross-section is for direct capture by many phonons alone, into one final structure, and is the coefficient over √(3kT/m), with the density-of-states mass. It leaves out capture through excited or hydrogen-like states, other vibrations, Auger capture and light, so a real one can be far larger. The carrier is taken to be in its band, though many oxides trap holes by themselves. A host's atom between the sites, with an empty site beside it, has sometimes just swung aside by about 1 Å, with its bonds whole. A small v is a vacancy.", "notes_with_values_in_HSE06_unless_they_name_another_method": ["Some of these results are doubtful; see the notes after them."], "band_gap_eV": {"HSE06": 5.59, "DD-r²SCAN": 6.65, "HISS": 6.62, "r²SCAN": 4.91}, "level_above_valence_band_eV": {"HSE06": 0.1, "DD-r²SCAN": 0.61, "HISS": 0.48, "r²SCAN": -0.26}, "distance_between_the_minima_u½Å": {"HSE06": 1.78, "DD-r²SCAN": 1.77, "HISS": 1.75, "r²SCAN": 1.56}, "longest_move_of_an_atom_Å": {"HSE06": 0.17, "DD-r²SCAN": 0.17, "HISS": 0.16, "r²SCAN": 0.14}, "part_of_each_relaxation_energy_from_ions_beyond_the_cell_eV": 0.2, "states": [{"charge": 1, "net_spin_μB": 1, "structure_in_HSE06": "One Sc lies on a 4-fold site of Al, with 5 N at 2.02 to 2.82 Å. One Y lies on a 4-fold site of Al, with 5 N at 2.14 to 2.90 Å. Those two atoms are 3.20 Å apart.", "relaxation_is_a_rough_one_from_an_extended_curve_in": "HSE06 and r²SCAN", "relaxation_energy_eV": {"HSE06": 0.65, "DD-r²SCAN": 0.77, "HISS": 0.86, "r²SCAN": 0.46}, "phonon_energy_meV": {"HSE06": 37, "DD-r²SCAN": 41, "HISS": 43, "r²SCAN": 26}, "Huang_Rhys_factor": {"HSE06": 14.0, "DD-r²SCAN": 16.0, "HISS": 17.0, "r²SCAN": 12.0}}, {"charge": 0, "net_spin_μB": 0, "structure_in_HSE06": "One Sc lies on a 4-fold site of Al, with 5 N at 2.02 to 2.82 Å. One Y lies on a 4-fold site of Al, with 5 N at 2.15 to 2.98 Å. Those two atoms are 3.21 Å apart.", "relaxation_energy_eV": {"HSE06": 0.79, "DD-r²SCAN": 0.88, "HISS": 0.93, "r²SCAN": 0.55}, "phonon_energy_meV": {"HSE06": 40, "DD-r²SCAN": 43, "HISS": 46, "r²SCAN": 35}, "Huang_Rhys_factor": {"HSE06": 17.0, "DD-r²SCAN": 17.0, "HISS": 18.0, "r²SCAN": 12.0}}], "electron_capture": {"reaction": "Sc_Al–Y_Al(+1) + e⁻ → Sc_Al–Y_Al(0)", "centre": "attractive", "energy_released_eV": {"HSE06": 5.49, "DD-r²SCAN": 6.04, "HISS": 6.13, "r²SCAN": 5.16}, "barrier_on_the_curves_eV": {"HSE06": "over 2.5", "DD-r²SCAN": "over 2.5", "HISS": "over 2.5", "r²SCAN": "over 2.5"}, "Marcus's_barrier_eV": {"HSE06": "over 2.5", "DD-r²SCAN": "over 2.5", "HISS": "over 2.5", "r²SCAN": "over 2.5"}, "emitted_light_eV": {"HSE06": 4.7, "DD-r²SCAN": 5.17, "HISS": 5.21, "r²SCAN": 4.61}, "its_width_at_0_K_eV": {"HSE06": 0.51, "DD-r²SCAN": 0.53, "HISS": 0.55, "r²SCAN": 0.46}, "doubts_on_the_cross_section": "In HSE06 the capture releases over three times its relaxation energy, where one vibration gives far too little, and other routes usually take over. An attractive centre often captures much faster through its hydrogen-like states.", "direct_multiphonon_cross_section_at_300_K_cm²": {"HSE06": "under 1e-24", "DD-r²SCAN": "under 1e-24", "HISS": "under 1e-24", "r²SCAN": "under 1e-24"}, "in_HSE06": {"coupling_eV_per_u½Å": 0.0081, "coupling_taken_at": "Sc_Al–Y_Al(+1)", "Sommerfeld_factor_at_300_K": 11.0}}, "hole_capture": {"reaction": "Sc_Al–Y_Al(0) + h⁺ → Sc_Al–Y_Al(+1)", "centre": "neutral", "energy_released_eV": {"HSE06": 0.1, "DD-r²SCAN": 0.61, "HISS": 0.48, "r²SCAN": -0.26}, "barrier_rests_on_an_extended_curve_in": "r²SCAN", "barrier_on_the_curves_eV": {"DD-r²SCAN": 0.01, "HISS": 0.05}, "Marcus's_barrier_eV": {"HSE06": 0.13, "DD-r²SCAN": 0.01, "HISS": 0.05, "r²SCAN": 0.29}, "absorbed_light_that_frees_the_carrier_eV": {"HSE06": 0.9, "DD-r²SCAN": 1.48, "HISS": 1.41, "r²SCAN": 0.3}, "direct_multiphonon_cross_section_at_300_K_cm²": {"HSE06": 2.4e-17, "DD-r²SCAN": 2.4e-15, "HISS": 6e-16, "r²SCAN": 6.7e-21}, "its_range_among_the_hybrids_in_decades": 2.0, "in_HSE06": {"coupling_eV_per_u½Å": 0.018, "coupling_taken_at": "Sc_Al–Y_Al(+1)", "Sommerfeld_factor_at_300_K": 1.0, "coefficient_at_300_K_cm³_per_s": 2.3e-10, "cross_section_cm²": {"150 K": 5.8e-18, "450 K": 5.2e-17}, "its_activation_energy_near_300_K_eV": 0.05}}, "agreement_between_methods": {"the_level_lies": {"in the gap's lower half": "HSE06, DD-r²SCAN and HISS", "outside the gap": "r²SCAN"}, "the_lower_barrier_on_the_curves_is": {"the hole's": "HSE06, DD-r²SCAN, HISS and r²SCAN"}, "the_electron's_capture_is": {"inverted": "HSE06, DD-r²SCAN, HISS and r²SCAN"}, "the_hole's_capture_is": {"not inverted": "HSE06, DD-r²SCAN, HISS and r²SCAN"}, "range_of_λ_among_the_hybrids_as_percent_of_its_mean": 22}, "atoms_in_HSE06": {"orbital_that_takes_the_carrier": "By Löwdin's projections at x = 0.5 and one k-point, which can make like atoms differ, it has 52% on N7 (mostly p), 9% on Y1 (mostly d), 7% on N9 (mostly p) and 6% on N10 (mostly p), and 5% on the half of the atoms that is furthest from the defect.", "bonds_and_near_distances_that_change_most_Å_from_+1_to_0": ["Al1–N7 1.956 → 1.863", "N4–Y1 2.901 → 2.982", "Al3–N7 1.917 → 1.850", "Al2–N7 1.914 → 1.848", "N7–Y1 2.211 → 2.153", "N8–Al2 1.869 → 1.904"], "columns": "atom | place at x = 0, in Å from the defect's middle | move to x = 1, in Å | moments at x = 0 and 1, in μB | Bader charges likewise", "nearest_atoms": ["Sc1 | 0.87 0.45 -1.27 | -0.01 0.00 0.00 | 0.00 0.00 | 1.93 1.92", "Y1 | -0.87 -0.45 1.27 | 0.09 -0.05 0.05 | 0.08 0.00 | 2.00 1.99", "N1 | 2.52 -0.58 -1.76 | 0.00 0.00 -0.01 | 0.00 0.00 | -2.33 -2.34", "N2 | 0.81 2.41 -1.76 | 0.00 0.01 -0.01 | 0.00 0.00 | -2.33 -2.34", "N3 | 0.97 0.51 0.78 | 0.04 0.03 -0.03 | 0.01 0.00 | -2.17 -2.19", "N4 | -0.90 -0.56 -1.63 | 0.01 -0.01 -0.03 | 0.01 0.00 | -2.34 -2.35", "N5 | -0.75 -2.52 0.72 | -0.01 -0.05 -0.03 | 0.02 0.00 | -2.33 -2.35", "N6 | -0.76 -0.48 3.45 | 0.01 0.00 0.06 | 0.00 0.00 | -2.35 -2.36", "N7 | -2.69 0.64 0.65 | 0.14 -0.08 0.05 | 0.58 0.00 | -1.83 -2.35", "Al1 | -2.42 0.46 -1.28 | 0.01 -0.01 0.12 | 0.02 0.00 | 2.48 2.48", "Al2 | -4.01 -0.51 1.42 | 0.07 0.06 -0.04 | 0.02 0.00 | 2.48 2.48", "Al3 | -2.35 2.36 1.41 | -0.01 -0.09 -0.04 | 0.02 0.00 | 2.48 2.48", "N8 | -3.84 -2.27 0.80 | -0.01 0.00 0.00 | 0.00 0.00 | -2.48 -2.48", "N9 | -5.45 0.43 0.78 | -0.01 -0.01 0.01 | 0.07 0.00 | -2.43 -2.48", "N10 | -3.90 3.15 0.77 | 0.00 0.01 0.01 | 0.06 0.00 | -2.44 -2.48"]}, "curves_in_HSE06": {"columns": "x | Q in u½Å | the cell's energy in eV above its own minimum, of Sc_Al–Y_Al(+1) | of Sc_Al–Y_Al(0). Brackets mark a point that the curve leaves out, as one charge's electrons are changing their state there or before it, and a dash one that wasn't obtained.", "points": ["-2.25 | -4.01 | 2.588 | 5.645", "-1.64 | -2.92 | 1.393 | 3.841", "-1.07 | -1.91 | 0.600 | 2.432", "-0.53 | -0.95 | 0.147 | 1.359", "0.00 | 0.00 | 0.000 | 0.592", "0.25 | 0.45 | 0.031 | 0.336", "0.50 | 0.89 | 0.121 | 0.150", "0.75 | 1.34 | 0.258 | 0.038", "1.00 | 1.78 | (0.376) | 0.000", "1.48 | 2.64 | (0.522) | 0.143", "1.98 | 3.53 | (0.967) | 0.604", "2.49 | 4.44 | (1.746) | 1.403", "3.02 | 5.39 | – | 2.603"]}, "host_crystal": {"primitive_cell_Å": ["3.1071 0.0000 0.0000", "-1.5536 2.6908 0.0000", "0.0000 0.0000 4.9789"], "supercell_matrix": [[-4, 0, 0], [1, -2, 2], [2, 5, 0]], "nearest_image_Å": 12.4, "means_over_directions_in_r²SCAN": {"optical_permittivity": 4.24, "static_permittivity": 8.23, "mean_longitudinal_optical_phonon_meV": 113}, "masses_of_one_band_and_valley_in_HSE06": {"electron": {"density_of_states": 0.3, "harmonic_mean": 0.3}, "hole": {"density_of_states": 1.6, "harmonic_mean": 0.64}}}, "notes_on_the_results": {"notes_with_values_in_HSE06_unless_they_name_another_method": ["In the search for starts this pair at +1 lay above its separated parts at every Fermi level, so there it isn't bound, and would last only while they can't move.", "In r²SCAN the level lies outside the gap, so one of the two charges would give up its carrier to a band."]}, "run_times": ["HSE06 relaxation and search for lower electronic states in our DFT code, 3 runs (160 atoms): 15 to 39 s each on one H100.", "HSE06 in our DFT code: both charges' relaxations, the points of both curves, and the searches for lower electronic states (160 atoms): 134 s on one H100.", "HSE06 relaxation of the perfect supercell, and band edges in the primitive cell, in our DFT code (160 atoms): 16 s on one H200.", "HSE06 electron–phonon couplings with the band edges in our DFT code (160 atoms): 59 s on one H100.", "DD-r²SCAN in our DFT code: both charges' relaxations, the points of both curves, and the searches for lower electronic states (160 atoms): 240 s on one H100.", "DD-r²SCAN relaxation of the perfect supercell, and band edges in the primitive cell, in our DFT code (160 atoms): 17 s on one H200.", "HISS in our DFT code: both charges' relaxations, the points of both curves, and the searches for lower electronic states (160 atoms): 239 s on one H100.", "HISS relaxation of the perfect supercell, and band edges in the primitive cell, in our DFT code (160 atoms): 34 s on one H200.", "r²SCAN in our DFT code: both charges' relaxations, the points of both curves, and the searches for lower electronic states (160 atoms): 559 s on 32 vCPUs (AMD EPYC 9755).", "r²SCAN relaxation of the perfect supercell, and band edges in the primitive cell, in our DFT code (160 atoms): 12 s on one H200."]}